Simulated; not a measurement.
{"formula": "Pd5TlP", "space_group": "P4/mmm", "property": "plasma frequency and Fermi velocity", "method": {"name": "r²SCAN", "program": "The DFT code and BoltzTraP2 26.3.1", "known_error": "In our tests on 28 metals, its plasma frequencies missed the measured ones by 13% in the median and were mostly too high, most of all in the magnets Fe and FeSn, at 1.7 and 2.6 times the measured."}, "notes": ["BoltzTraP2 interpolated the bands from 192 irreducible k-points. The sums over the Fermi surface are at 300 K, without spin–orbit coupling. The plasma frequency is Drude's, unscreened. All electrons are taken to have one mean free path λ, which isn't calculated. Correlations that make electrons heavier are left out."], "values": {"plasma_frequency_eV": 3.26, "rms_fermi_velocity_1e5_m_per_s": 6.75, "resistivity_times_mean_free_path_1e-16_ohm_m2": 32.7, "lowest_plasma_frequency_eV": 3.01, "highest_plasma_frequency_eV": 3.7, "resistivity_times_mean_free_path_along_best_axis_1e-16_ohm_m2": 23.8, "resistivity_times_mean_free_path_along_worst_axis_1e-16_ohm_m2": 40.2}, "structure": {"cell": {"a": 3.964, "c": 7.068}, "sites": [["Pd", "1a", 0, 0, 0], ["Pd", "4i", 0, 0.5, 0.3034], ["Tl", "1c", 0.5, 0.5, 0], ["P", "1b", 0, 0, 0.5]], "relaxed_in": "r²SCAN", "starting_structure": "a calculated one from the Materials Project"}, "ground_state": {"method": "r²SCAN", "program": "dft", "energy_above_hull_meV_per_atom": 0, "magnetic_order": "none"}, "notes_on_the_results": {"notes": ["The plasma frequency is 3.01 eV in the ab plane and 3.70 along c, with a root mean square of 3.26. On their own k-mesh, these sums have 0.14 states per eV and atom at the Fermi level.", "The resistivity times λ is 40.2 × 10⁻¹⁶ Ω m² in the ab plane and 23.8 along c, with a harmonic mean of 32.7."]}, "run_times": {"this_property": ["r²SCAN single point with band energies, 2 runs (7 atoms, 384 k-points): 17 s (bands at 75 k-points) and 17 s (bands at 192 k-points) on 4 vCPUs (AMD EPYC).", "r²SCAN single point with band energies (7 atoms, 384 k-points, bands at 320 k-points): 9 s on 16 vCPUs (AMD EPYC).", "BoltzTraP2, band interpolation and Boltzmann transport, 2 runs (7 atoms, 6 bands): 6 s (192 irreducible k-points) and 7 s (75 irreducible k-points) on 4 vCPUs (AMD EPYC).", "Together these used 5.5 vCPU-minutes."]}}